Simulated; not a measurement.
{"material": "amorphous Ta₅₂La₄₈ oxide", "family": "optical oxide films and glasses", "design": {"base": "Ta", "second": "La", "second_percent": 48, "third": null, "third_percent": 0, "fourth": null, "fourth_percent": 0}, "nominal_atomic_percent": {"La": 15.89, "O": 66.89, "Ta": 17.22}, "method": "One cell of this glass, which learned potentials quenched from the melt and DFT then relaxed. One cell's values scatter about the glass's. Springs kept the hot anions from pairing. So fast a quench leaves more disorder than a real glass has, and the composition may really crystallise or unmix. VASP then calculated the cells in r²SCAN+rVV10 at one k-point, without spin. A cell counts as relaxed if no force is over 0.15 eV/Å. A learned potential proposes how the ions follow a strain or a field, and directions in which it slides are pinned. That can leave one cell's modulus a fifth too high. The moduli are Voigt's averages, an upper bound. Neighbours are counted within 1.32 times the cation's usual distance to its three nearest anions, and their means are over the cations. The mean bond length averages each kind of bond's median. The formation energy is from the elements' crystals and molecules, whose runs had their own cutoff and k-meshes, with no correction. The electrons' responses are plain r²SCAN's. The spectrum is of independent electrons on a finer mesh, with the empty bands raised by HSE06's shift. Tauc's line is fitted where α is 30,000 to 200,000 per cm, and no gap is given where it ends well below the cells' lowest transitions. The index is at 633 nm, from ε∞ in a finite field, with that spectrum's dispersion.", "check_against_measurements": {"summary": "Against measurements on dense films and bulk glasses of oxides and oxynitrides, this method's mean error, and its root-mean-square error in a change, were: density 1% low and 5% (45 cases); Young's modulus 18% low and 21% (29 cases); index 1% high and 3% (34 cases); dielectric constant κ 3% low and 37% (76 cases); Tauc gap 13% low and 23% (31 cases, and 1 with no value). Over amorphous materials of all sorts, they were 1% high and 2% for 50 bond lengths, and 1% high and 13% for 53 coordination numbers. No formation energy or thermal conductivity was compared.", "properties": {"density": {"bar": "met", "least_change_taken_as_resolved": "12%"}, "Young's modulus": {"bar": "missed, with an error in a change of 21% (23% among films), against a bar of 11% and 64% for predicting no change", "least_change_taken_as_resolved": "26%"}, "refractive index": {"bar": "missed, with an error in a change of 4.1% among films, against a bar of 3.5% and 19% for predicting no change", "least_change_taken_as_resolved": "7%"}, "dielectric constant κ": {"bar": "missed, with an error in a change of 37% (45% among films), against a bar of 15% and 90% for predicting no change", "least_change_taken_as_resolved": "57%"}, "Tauc gap": {"bar": "missed, with an error in a change of 23%, against a bar of 9% and 39% for predicting no change", "least_change_taken_as_resolved": "26%"}, "mean bond length": {"bar": "missed, with an error in a change of 2.7% among films, against a bar of 2% and 22% for predicting no change", "least_change_taken_as_resolved": "4%"}, "mean coordination number": {"bar": "missed, with an error in a change of 13% (15% among films), against a bar of 10% and 69% for predicting no change", "least_change_taken_as_resolved": "17%"}}}, "known_limit": "In the comparison with measurements, five of nine films with much La or Zr had a calculated κ of 1.6 to 1.8 times the measured one, though two of LaLuO₃ had a third too little. So a rise in κ that comes from adding either may not be real.", "atoms_in_the_cell": {"La": 16, "O": 69, "Ta": 18}, "density_g_per_cm3": 7.535, "youngs_modulus_gpa": 93.554, "mean_coordination": 6.853, "mean_bond_length_angstrom": 2.271, "formation_energy_ev_per_atom": -3.437, "static_dielectric_constant": 20.647, "refractive_index": 2.093, "tauc_gap_ev": 5.008, "bulk_modulus_gpa": 73.853, "shear_modulus_gpa": 36.293, "electronic_dielectric_constant": 4.231, "hse06_gap_between_levels_at_gamma_ev": 4.808, "failures": [], "structure_from_the_learned_potential": {"cubic_cell_side_angstrom": 11.481, "positions_angstrom": {"La": [[3.395, 10.851, 11.083], [5.49, 9.904, 4.054], [11.172, 4.763, 10.589], [6.393, 2.017, 6.327], [6.001, 10.307, 8.541], [10.32, 0.724, 10.641], [3.855, 5.953, 3.89], [10.54, 6.258, 3.536], [4.04, 6.618, 9.647], [9.378, 0.287, 3.74], [7.28, 2.608, 10.321], [7.343, 6.146, 1.126], [1.569, 9.627, 3.525], [3.842, 4.092, 0.584], [2.131, 3.622, 6.328], [10.736, 8.714, 9.057]], "O": [[8.133, 0.727, 0.116], [7.814, 9.948, 10.065], [3.596, 10.802, 8.704], [8.879, 7.332, 9.275], [11.002, 10.395, 2.723], [10.423, 11.356, 5.72], [5.746, 1.701, 8.636], [5.166, 4.15, 9.935], [8.022, 2.05, 2.893], [6.474, 8.769, 6.365], [3.872, 8.079, 7.76], [6.862, 8.399, 0.545], [1.49, 3.287, 0.194], [4.593, 2.287, 2.035], [7.635, 5.14, 10.353], [2.361, 4.823, 2.245], [3.026, 6.024, 6.344], [10.522, 11.101, 8.655], [4.13, 8.187, 5.21], [5.743, 5.937, 5.483], [9.497, 4.596, 5.48], [2.685, 1.308, 5.54], [9.094, 1.879, 8.462], [6.051, 6.596, 8.288], [10.998, 4.587, 1.577], [0.609, 4.234, 4.13], [9.664, 4.764, 8.509], [8.49, 10.233, 1.792], [2.937, 8.747, 1.345], [7.913, 9.878, 4.515], [11.381, 3.06, 6.848], [1.634, 9.008, 10.4], [2.539, 3.978, 9.143], [2.159, 9.927, 6.269], [10.239, 8.25, 4.781], [5.432, 10.196, 1.51], [4.996, 6.425, 0.387], [11.457, 2.62, 9.564], [2.545, 1.639, 8.139], [1.289, 0.518, 10.725], [8.204, 6.751, 6.729], [7.534, 4.271, 7.197], [4.522, 8.765, 10.575], [11.277, 7.083, 10.896], [9.179, 9.452, 7.135], [3.576, 3.461, 4.373], [2.316, 6.218, 11.244], [8.089, 6.788, 4.283], [10.646, 2.15, 2.429], [5.496, 4.753, 2.536], [9.484, 3.14, 11.384], [9.329, 7.438, 1.765], [8.861, 1.887, 5.99], [3.664, 1.97, 10.584], [0.392, 8.097, 1.945], [10.485, 9.764, 11.333], [5.564, 1.439, 4.112], [1.948, 1.912, 2.706], [7.083, 3.366, 1.087], [6.825, 3.729, 4.594], [8.715, 4.784, 2.656], [7.476, 11.465, 7.174], [3.46, 11.13, 3.532], [5.181, 7.747, 2.822], [4.796, 11.272, 6.389], [5.73, 11.375, 10.698], [1.555, 7.593, 4.663], [0.914, 7.604, 7.646], [4.44, 3.424, 7.046]], "Ta": [[2.254, 7.809, 6.429], [1.722, 2.213, 10.044], [7.137, 10.519, 0.191], [3.536, 1.618, 3.764], [9.628, 3.339, 7.107], [9.365, 0.136, 7.218], [1.383, 7.77, 0.235], [9.193, 3.204, 1.787], [3.072, 11.432, 7.013], [7.715, 5.281, 5.378], [10.06, 9.174, 1.544], [5.297, 7.382, 6.61], [6.214, 2.999, 2.852], [4.952, 8.318, 0.992], [0.949, 3.567, 2.456], [7.985, 5.899, 8.652], [8.616, 8.488, 5.602], [4.273, 2.921, 8.828]]}}, "structure_relaxed_by_dft": {"cubic_cell_side_angstrom": 11.321, "positions_angstrom": {"La": [[3.26, 10.751, 11.057], [5.432, 9.764, 3.944], [11.004, 4.834, 10.449], [6.349, 1.916, 6.248], [5.845, 10.116, 8.41], [10.072, 0.742, 10.515], [3.791, 5.909, 3.754], [10.522, 6.21, 3.573], [3.881, 6.409, 9.399], [9.314, 0.339, 3.702], [7.257, 2.772, 10.124], [7.198, 6.128, 1.296], [1.374, 9.479, 3.708], [3.781, 4.005, 0.585], [2.117, 3.56, 6.203], [10.68, 8.662, 8.951]], "O": [[7.885, 0.849, 0.183], [7.779, 10.01, 9.863], [3.406, 10.659, 8.643], [8.796, 7.343, 9.086], [10.887, 10.345, 2.587], [10.45, 11.181, 5.637], [5.731, 1.621, 8.585], [5.114, 4.085, 9.746], [7.914, 2.007, 2.849], [6.425, 8.639, 6.177], [3.876, 8.065, 7.63], [6.759, 8.323, 0.378], [1.382, 3.287, 0.203], [4.573, 2.133, 1.927], [7.569, 5.188, 10.213], [2.274, 4.831, 2.174], [3.241, 5.937, 6.387], [10.489, 11.011, 8.524], [4.038, 8.071, 5.058], [5.758, 5.857, 5.276], [9.502, 4.576, 5.447], [2.501, 1.21, 5.404], [8.902, 1.859, 8.35], [5.991, 6.53, 8.142], [10.737, 4.596, 1.644], [0.662, 4.097, 4.102], [9.594, 4.743, 8.387], [8.337, 10.105, 1.773], [2.914, 8.446, 1.469], [7.839, 9.849, 4.444], [11.287, 2.914, 6.758], [1.572, 8.971, 10.378], [2.524, 3.957, 9.015], [1.987, 9.668, 6.25], [10.209, 8.308, 4.63], [5.298, 10.047, 1.491], [4.867, 6.271, 0.321], [11.215, 2.662, 9.391], [2.441, 1.625, 8.011], [1.168, 0.57, 10.634], [8.173, 6.661, 6.561], [7.485, 4.222, 7.027], [4.321, 8.575, 10.398], [11.031, 7.092, 10.869], [9.15, 9.322, 7.033], [3.551, 3.344, 4.254], [2.162, 6.078, 11.007], [8.045, 6.825, 4.187], [10.522, 2.136, 2.356], [5.366, 4.64, 2.49], [9.384, 3.181, 11.253], [9.182, 7.322, 1.763], [8.807, 1.827, 5.866], [3.565, 1.911, 10.453], [0.37, 7.969, 2.018], [10.283, 9.696, 11.148], [5.456, 1.268, 4.041], [1.95, 1.848, 2.523], [7.07, 3.459, 1.113], [6.69, 3.592, 4.556], [8.518, 4.705, 2.972], [7.396, 11.239, 7.032], [3.306, 10.864, 3.452], [5.347, 7.519, 2.698], [4.637, 11.088, 6.332], [5.522, 11.11, 10.522], [1.488, 7.256, 4.704], [1.005, 7.26, 7.725], [4.394, 3.221, 6.915]], "Ta": [[2.24, 7.633, 6.425], [1.61, 2.224, 9.875], [7.009, 10.432, 0.174], [3.457, 1.499, 3.687], [9.546, 3.298, 7.014], [9.294, 0.1, 7.088], [1.381, 7.662, 0.321], [9.064, 3.264, 1.814], [2.907, 11.241, 6.944], [7.693, 5.174, 5.147], [9.906, 9.052, 1.508], [5.246, 7.239, 6.452], [6.116, 2.896, 2.816], [4.867, 8.163, 0.899], [0.915, 3.48, 2.381], [7.921, 5.895, 8.483], [8.535, 8.412, 5.465], [4.228, 2.78, 8.721]]}}, "run_times": ["melt and quench on the learned potential PET-MAD-S 1.6 (with VASP's single points, to correct its pressure), 6 runs (102 to 103 atoms): 7,578 to 10,361 s each on 4 vCPUs (AMD EPYC).", "r²SCAN+rVV10 relaxation in VASP, 6 runs (102 to 103 atoms): 1,055 to 4,149 s each on 16 vCPUs (AMD EPYC).", "r²SCAN response to a field in VASP, 4 runs (102 to 103 atoms): 3,507 to 4,690 s each on 16 vCPUs (AMD EPYC).", "r²SCAN+rVV10 force constants in VASP, 4 runs (102 to 103 atoms): 1,129 to 1,327 s each on 16 vCPUs (AMD EPYC).", "r²SCAN+rVV10 elastic constants in VASP, 6 runs (102 to 103 atoms): 1,438 to 5,231 s each on 16 vCPUs (AMD EPYC, Intel Xeon).", "HSE06 levels in VASP, 4 runs (102 to 103 atoms): 390 to 708 s each on 16 vCPUs (AMD EPYC, Intel Xeon).", "r²SCAN optical spectrum in VASP, 4 runs (102 to 103 atoms): 1,143 to 1,573 s each on 16 vCPUs (AMD EPYC).", "r²SCAN response to a field in VASP (again, by damped steps, as the Born charges had missed their sum rule) (103 atoms): 4,617 s on 16 vCPUs (AMD EPYC)."]}